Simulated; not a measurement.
{"formula": "MgZn2O3", "space_group": "Cc", "property": "phonon spectrum", "method": {"name": "harmonic phonons by finite displacements in r²SCAN", "program": "The DFT code for the forces and phonopy 4.13 for the dynamical matrices, with our own scripts for the force constants, their interpolation and the sums", "known_error": "In our tests of r²SCAN on insulators without moments, the highest optical frequency at Γ, without any longitudinal shift, was typically 1.3% from the measured one (91 crystals) and the entropy at 298 K 1.2% (62), with nine in ten within about 6 and 4%, but one soft polar mode was 30% too low. Those tests had phonopy's usual interpolation, and not this one, which hasn't been tested against measurement. It's least sure for the softest sound waves, which it can make too stiff or too soft, and so for the displacements, above all in layers, chains or molecules."}, "notes": ["The force constants are from frozen waves at 6 distinct wavevectors, on a superlattice that is at least 11 Å across.", "The LO–TO splitting is from Born charges and ε∞ found by perturbation theory with r²SCAN.", "The optical frequencies at Γ are without the shift of the longitudinal modes.", "The sums over the modes are given whether or not the crystal survives to each temperature, and leave out anharmonicity and thermal expansion.", "An instability between the calculated wavevectors could be missed, as could a weak one to a uniform strain.", "The Debye temperature is that of a Debye spectrum with the same mean frequency, and can lie far from the usual one, which rests on the sound waves.", "Wavevectors q are in the reciprocal axes of the conventional cell. After ≡ comes the shortest equivalent one.", "The remaining notes are on the crystal's structure and ground state.", "The gap of an oxide of Zn, Cd, In or tetravalent Sn in r²SCAN is often half the real one."], "caution": "The crystal's structure or ground state is in some doubt; see the notes after the results.", "structure": {"cell": {"a": 5.576, "b": 9.65, "c": 5.587, "beta": 109.62}, "sites": [["Mg", "4a", 0, 0.0844, 0], ["Zn", "4a", 0.0005, 0.2495, 0.5022], ["Zn", "4a", 0.0031, 0.4174, 0.0023], ["O", "4a", 0.3742, 0.0837, 0.1265], ["O", "4a", 0.377, 0.25, 0.6264], ["O", "4a", 0.3783, 0.4184, 0.1275]], "relaxed_in": "r²SCAN", "starting_structure": "a calculated one from the Alexandria database"}, "values": {"has_imaginary_modes": false, "highest_frequency_cm-1": 637, "optical_frequencies_at_gamma_cm-1": [100, 100, 123, 132, 149, 160, 183, 191, 210, 228, 285, 304, 310, 321, 373, 410, 425, 428, 446, 454, 466, 474, 507, 510, 515, 521, 523, 526, 540, 543, 545, 550, 557], "highest_longitudinal_frequency_at_gamma_cm-1": 637, "frequencies_at_zone_boundary_cm-1": {"q = (1, 0, 0) ≡ (0, 1, 0)": [70, 75, 100, 100, 120, 129, 143, 143, 154, 173, 182, 185, 240, 252, 302, 307, 334, 373, 416, 420, 436, 450, 467, 472, 478, 500, 506, 508, 524, 529, 542, 547, 549, 555, 590, 612], "q = (0, 0, 1/2)": [75, 75, 76, 76, 126, 126, 151, 151, 188, 188, 200, 200, 245, 245, 299, 299, 335, 335, 433, 433, 446, 446, 464, 464, 495, 495, 512, 512, 526, 526, 539, 539, 542, 542, 608, 608], "q = (1/2, 1/2, 0)": [82, 93, 112, 124, 129, 132, 140, 154, 160, 177, 188, 197, 228, 267, 285, 304, 322, 363, 415, 432, 447, 453, 469, 473, 478, 487, 510, 511, 523, 536, 544, 548, 556, 557, 577, 619], "q = (1/2, 1/2, 1/2)": [96, 99, 111, 114, 115, 118, 134, 142, 151, 162, 181, 186, 242, 258, 288, 305, 347, 352, 421, 431, 440, 452, 453, 457, 482, 488, 500, 517, 528, 532, 544, 552, 562, 566, 584, 606], "q = (1, 0, 1/2) ≡ (0, 1, 1/2)": [111, 111, 121, 121, 131, 131, 145, 145, 157, 157, 195, 195, 242, 242, 305, 305, 327, 327, 435, 435, 445, 445, 459, 459, 487, 487, 508, 508, 526, 526, 550, 550, 571, 571, 594, 594]}, "dispersion_cm-1": {"(ζ, 0, 0)": {"ζ = 0": [0, 0, 0, 100, 100, 123, 132, 149, 160, 184, 191, 210, 228, 285, 304, 315, 325, 373, 412, 425, 445, 449, 456, 474, 494, 510, 515, 521, 523, 523, 540, 541, 545, 550, 557, 634], "ζ = 1/2*": [73, 75, 117, 120, 128, 136, 140, 141, 154, 181, 198, 207, 227, 277, 288, 293, 321, 363, 417, 427, 447, 454, 470, 474, 480, 486, 508, 510, 527, 527, 536, 549, 557, 567, 582, 614], "ζ = 1": [70, 75, 100, 100, 120, 129, 143, 143, 154, 173, 182, 185, 240, 252, 302, 307, 334, 373, 416, 420, 436, 450, 467, 472, 478, 500, 506, 508, 524, 529, 542, 547, 549, 555, 590, 612]}, "(0, ζ, 0)": {"ζ = 0": [0, 0, 0, 100, 100, 123, 132, 149, 160, 183, 192, 212, 228, 289, 304, 310, 321, 374, 410, 428, 442, 454, 466, 468, 506, 507, 512, 515, 521, 526, 531, 542, 543, 551, 556, 636], "ζ = 1/2*": [38, 73, 102, 107, 114, 120, 133, 147, 148, 172, 182, 190, 229, 282, 307, 310, 326, 372, 415, 421, 450, 454, 458, 469, 485, 506, 507, 514, 519, 531, 536, 545, 550, 553, 567, 627], "ζ = 1": [70, 75, 100, 100, 120, 129, 143, 143, 154, 173, 182, 185, 240, 252, 302, 307, 334, 373, 416, 420, 436, 450, 467, 472, 478, 500, 506, 508, 524, 529, 542, 547, 549, 555, 590, 612]}, "(0, 0, ζ)": {"ζ = 0": [0, 0, 0, 100, 100, 123, 132, 149, 161, 183, 191, 210, 230, 285, 304, 310, 322, 373, 425, 428, 445, 453, 465, 474, 484, 510, 515, 515, 522, 523, 539, 540, 544, 545, 557, 636], "ζ = 1/4*": [41, 42, 94, 95, 109, 126, 128, 158, 158, 194, 196, 202, 221, 281, 302, 307, 328, 353, 427, 432, 447, 453, 460, 468, 487, 503, 515, 515, 521, 524, 539, 540, 543, 544, 579, 629], "ζ = 1/2": [75, 75, 76, 76, 126, 126, 151, 151, 188, 188, 200, 200, 245, 245, 299, 299, 335, 335, 433, 433, 446, 446, 464, 464, 495, 495, 512, 512, 526, 526, 539, 539, 542, 542, 608, 608]}}, "density_of_states": {"bin_width_cm-1": 40, "percent_of_modes": [0, 2, 10, 12, 8, 4, 2, 6, 4, 1, 6, 11, 11, 14, 6, 3]}, "mean_frequency_cm-1": 348, "mean_frequency_by_element_cm-1": {"Mg": 360, "Zn": 185, "O": 453}, "debye_temperature_of_the_mean_frequency_K": 668, "widest_gap_cm-1": 36, "branch_groups": [{"branches": 18, "range_cm-1": [0, 374], "kinetic_energy_percent": {"Zn": 62, "Mg": 21, "O": 18}}, {"branches": 18, "range_cm-1": [410, 637], "kinetic_energy_percent": {"O": 82, "Mg": 12}}], "zero_point_energy_meV_per_atom": 64.7, "vibrational_free_energy_meV_per_atom": {"50 K": 65, "100 K": 63, "200 K": 54, "298 K": 37, "600 K": -49, "1000 K": -220}, "vibrational_entropy_J_per_K_mol_atoms": {"50 K": 1.3, "100 K": 4.9, "200 K": 12.6, "298 K": 19.6, "600 K": 34.7, "1000 K": 46.8}, "isochoric_heat_capacity_J_per_K_mol_atoms": {"50 K": 3.0, "100 K": 7.7, "200 K": 15.1, "298 K": 19.3, "600 K": 23.3, "1000 K": 24.3}, "isochoric_specific_heat_at_298_K_J_per_g_K": 0.569, "mean_on_site_force_constant_N_per_m": {"Mg": 219, "Zn": 176, "O": 209}, "rms_displacement_along_one_axis_at_298_K_Å": {"Mg": 0.08, "Zn": 0.084, "O": 0.082}, "rms_displacement_along_one_axis_at_0_K_Å": {"Mg": 0.05, "Zn": 0.043, "O": 0.054}, "rms_displacement_by_axis_at_298_K_Å": {"Mg": {"a": 0.081, "b": 0.08, "c": 0.08}, "Zn": {"a": 0.084, "b": 0.084, "c": 0.085}, "O": {"a": 0.082, "b": 0.081, "c": 0.082}}}, "ground_state": {"method": "r²SCAN", "program": "dft", "energy_above_hull_meV_per_atom": 47, "magnetic_order": "none"}, "notes_on_the_results": {"notes": ["For the interpolation, each force constant, apart from the dipoles' part, which is summed by Ewald's method, is shared among its pair's periodic images, with weights that fall as the seventh power of their distance, and the shares are then adjusted to meet Born and Huang's conditions of rotational invariance and zero stress. That leaves the modes at the superlattice's own wavevectors as they were calculated.", "The zone's boundary is listed only where a wave doubles the cell. The softest mode there has 79% of its kinetic energy on Zn and 18% on O. Zn moves furthest.", "The dispersion's lines are in the reciprocal axes of the conventional cell, and run from Γ up to the wave that doubles the primitive cell. A point with * is interpolated, which is least sure for the lowest branches, and can make a real mode imaginary, or an imaginary one real. At ζ = 0 the longitudinal modes have their shift for that direction.", "The remaining notes are on the crystal's structure and ground state.", "Learned potentials relaxed some other structures of this formula and put them higher, and DFT didn't calculate them, so one may still be lower."]}, "run_times": {"this_property": ["r²SCAN single point (12 atoms, 192 k-points): 34 s on 4 vCPUs (AMD EPYC).", "r²SCAN single point, 162 runs: from 8 s (12 atoms, 192 k-points) to 30 s (24 atoms, 96 k-points) on 16 vCPUs (AMD EPYC), summing to 49 min.", "r²SCAN DFPT permittivity and Born charges with their ground state (12 atoms, 96 k-points, further k-points of its own for the field's response): 36 s on 16 vCPUs (AMD EPYC).", "phonopy, phonon spectrum and thermal properties from given force constants (12 atoms): 9 s on 4 vCPUs (Intel Xeon).", "phonopy, phonon spectrum and thermal properties from given force constants (12 atoms): 17 s on 1 vCPU (Intel Xeon).", "phonopy, phonon density of states from given force constants (12 atoms): 6 s on 1 vCPU (Intel Xeon).", "phonopy, phonon dispersion from given force constants (12 atoms): 1 s on 1 vCPU (Intel Xeon).", "Together these used 13 vCPU-hours."]}}